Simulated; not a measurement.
{"formula": "Sr2PdPt3Bi4", "space_group": "P-4m2", "property": "electric field gradients and quadrupole couplings", "method": {"name": "r²SCAN+rVV10", "program": "our DFT code", "known_error": "These runs use's own PAW data, which differ from the ground state's."}, "notes": ["Spin–orbit coupling is left out, which can move the gradients at and beside Pt and Bi. In our tests it moved some heavy elements' by next to nothing, and Bi's in Bi₂Se₃ by over half."], "caution": "Some of these results are doubtful; see the notes after them.", "structure": {"cell": {"a": 4.843, "c": 10.767}, "sites": [["Sr", "2g", 0, 0.5, 0.2353], ["Pd", "1a", 0, 0, 0], ["Pt", "1b", 0.5, 0.5, 0], ["Pt", "2g", 0, 0.5, 0.6271], ["Bi", "1c", 0.5, 0.5, 0.5], ["Bi", "1d", 0, 0, 0.5], ["Bi", "2g", 0, 0.5, 0.8766]], "relaxed_in": "r²SCAN+rVV10", "starting_structure": "a calculated one from the Alexandria database"}, "values": {"sites": {"Sr": {"Vzz_1e21_V_per_m2": 0.61, "asymmetry": 0.88, "isotope": "87Sr", "quadrupole_coupling_size_MHz": 4.5, "highest_NQR_line_MHz": 0.701}, "Pd": {"Vzz_1e21_V_per_m2": 0.26, "asymmetry": 0.0, "isotope": "105Pd", "quadrupole_coupling_size_MHz": 4.13, "highest_NQR_line_MHz": 1.24}, "Pt1": {"Vzz_1e21_V_per_m2": null}, "Pt2": {"Vzz_1e21_V_per_m2": -1.86, "asymmetry": 0.33}, "Bi1": {"Vzz_1e21_V_per_m2": -24.3, "asymmetry": 0.0, "Vzz_axis": "along c", "isotope": "209Bi", "quadrupole_coupling_size_MHz": 248, "highest_NQR_line_MHz": 41.4}, "Bi2": {"Vzz_1e21_V_per_m2": -23.7, "asymmetry": 0.0, "Vzz_axis": "along c", "isotope": "209Bi", "quadrupole_coupling_size_MHz": 242, "highest_NQR_line_MHz": 40.3}, "Bi3": {"Vzz_1e21_V_per_m2": -8.36, "asymmetry": 0.24, "Vzz_axis": "at right angles to c", "isotope": "209Bi", "quadrupole_coupling_size_MHz": 85.3, "highest_NQR_line_MHz": 14.2}}}, "ground_state": {"method": "r²SCAN+rVV10", "program": "our DFT code", "energy_above_hull_meV_per_atom": 29, "magnetic_order": "none"}, "notes_on_the_results": {"notes": ["The gradients are for atoms at rest. Vzz is the tensor's principal value of largest size. A coupling is the size of eQVzz/h, for the isotope's tabulated quadrupole moment Q (Stone, IAEA, INDC(NDS)-0833, 2021, and for Bi arXiv:2503.19488). A site's number counts its element's sites in the structure's order.", "In 10²¹ V/m², Vzz comes out as +0.1 (asymmetry 0.00) at Pt1. That isn't given as a value, since it changes much with the k-points.", "By Löwdin's projections in our DFT code, Bi1's p orbital along the axis of Vzz holds 1.20 electrons, and the two across it 1.03 each on average; Bi2's p orbital along the axis of Vzz holds 1.19 electrons, and the two across it 1.03 each on average; Bi3's p orbital along the axis of Vzz holds 1.18 electrons, and the two across it 1.12 each on average. These counts move charge from anions to cations, so they compare only between sites with like neighbours, and to about 0.03 electron. In our tests an imbalance of under 0.2 electron followed the gradient poorly.", "The gradient at Pd and Pt2 is what is left of large parts that cancel. In our repeats of gradients over 0.3 × 10²¹ V/m² that passed our other checks, our DFT code's and VASP's sizes differed by over a quarter at 3 of 36 sites of Pd.", "At Sr, Pd and Pt2, a coarser mesh of k-points may change the gradient by up to a quarter, or by 0.04 × 10²¹ V/m² where it is small.", "We haven't compared a gradient at Pt2 with measurement, so the known error doesn't cover it.", "Where the asymmetry is near 1, Vzz's sign and axis say little."]}, "run_times": {"this_property": ["Our DFT code, r²SCAN+rVV10 single point with electric field gradients (10 atoms, 1,568 k-points): 2.4 min on 4 vCPUs (Intel Xeon).", "Our DFT code, r²SCAN+rVV10 single point with electric field gradients on a coarser k-mesh as a check (10 atoms, 726 k-points): 2.2 min on 4 vCPUs (Intel Xeon).", "Our DFT code, r²SCAN+rVV10 single point (10 atoms, 384 k-points): 56 s on 4 vCPUs (AMD EPYC).", "Together these used 22 vCPU-minutes."]}}